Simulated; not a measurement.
{"formula": "InCl", "space_group": "P2_13", "property": "formation and cohesive energy", "units": {"formation energy": "eV per atom", "cohesive energy": "eV per atom"}, "notes": ["The measured volume is a single paper's, mostly at room temperature, and other papers' can differ from it by 1 or 2%.", "These energies are for 0 K, without zero-point motion, and without spin–orbit coupling unless their method names it.", "The starting structure is a measured one from the Crystallography Open Database, with 64 atoms in the primitive cell.", "A method without structure_from relaxed the crystal itself. Its time sums all of its runs on this crystal, with any search of magnetic orders. A method with structure_from starts from that ground state, whose runs its time leaves out, and so does one with relaxed_again_from, which then relaxes the crystal by its own method. Runs on elements and free atoms, which many crystals share, are mostly left out too. Machines differ, so like runs' times can differ severalfold. K-points are counted before symmetry."], "notes_on_several_methods": [{"methods": ["PBE+D3", "revPBE+D3", "rVV10", "r²SCAN+D3", "r²SCAN+D4", "HSE06+D3"], "note": "Its formation energy is from fcc In (space group Fm-3m, not its usual form) and Cl₂ molecules."}], "caution": "Some of these results are doubtful; see the notes after them.", "calculated": {"learned potentials": [{"method": "MACE-MPA-0 (a learned potential that was trained on PBE), at its own relaxed structure and not DFT's", "program": "UPET 0.3.1; MACE 0.3.16; ASE 3.30", "values": {"formation energy": -0.825}, "vCPU_hours": 0.93, "longest_run": "The learned potentials MACE-MPA-0, PET-MAD, PET-OMat and PET-OMATPES, relaxation in each (160 atoms): 2.8 min on 4 vCPUs (AMD EPYC)", "time_is_shared_with": ["PET-MAD", "PET-OMATPES", "PET-OMat"]}, {"method": "PET-MAD (a learned potential that was trained on r²SCAN), at its own relaxed structure and not DFT's", "program": "UPET 0.3.1; MACE 0.3.16; ASE 3.30", "values": {"formation energy": -0.977}, "vCPU_hours": 0.93, "longest_run": "The learned potentials MACE-MPA-0, PET-MAD, PET-OMat and PET-OMATPES, relaxation in each (160 atoms): 2.8 min on 4 vCPUs (AMD EPYC)", "time_is_shared_with": ["PET-OMATPES", "PET-OMat", "MACE-MPA-0"]}, {"method": "PET-OMat (a learned potential that was trained on PBE), at its own relaxed structure and not DFT's", "program": "UPET 0.3.1; MACE 0.3.16; ASE 3.30", "values": {"formation energy": -0.837}, "vCPU_hours": 0.93, "longest_run": "The learned potentials MACE-MPA-0, PET-MAD, PET-OMat and PET-OMATPES, relaxation in each (160 atoms): 2.8 min on 4 vCPUs (AMD EPYC)", "time_is_shared_with": ["PET-MAD", "PET-OMATPES", "MACE-MPA-0"]}, {"method": "PET-OMATPES (a learned potential that was trained on r²SCAN), at its own relaxed structure and not DFT's", "program": "UPET 0.3.1; MACE 0.3.16; ASE 3.30", "values": {"formation energy": -0.969}, "vCPU_hours": 0.93, "longest_run": "The learned potentials MACE-MPA-0, PET-MAD, PET-OMat and PET-OMATPES, relaxation in each (160 atoms): 2.8 min on 4 vCPUs (AMD EPYC)", "time_is_shared_with": ["PET-MAD", "PET-OMat", "MACE-MPA-0"]}], "the local density approximation": [{"method": "LDA", "program": "our DFT code", "notes": ["Its PAW files were made for PBE, and in tests two programs' LDA formation energies typically differed by 0.01 eV per atom, and by 0.02 in oxides."], "values": {"formation energy": -0.917}, "volume_above_measured_percent": -12.7, "vCPU_hours": 0.7, "longest_run": "Our DFT code, LDA single point with band energies (64 atoms, 2×2×2 k-mesh, bands at 28 k-points): 54 s on 16 vCPUs (AMD EPYC)"}], "GGAs": [{"method": "BLYP", "program": "our DFT code", "caution": "Some of these results are doubtful; see the notes after them.", "values": {"formation energy": -1.028}, "volume_above_measured_percent": 31.2, "vCPU_hours": 1.0, "longest_run": "Our DFT code, BLYP single point with band energies (64 atoms, 4 k-points, bands at 24 k-points): 81 s on 16 vCPUs (Intel Xeon)"}, {"method": "PBE", "program": "VASP 6.6.1", "values": {"formation energy": -0.859}, "volume_above_measured_percent": 5.5}, {"method": "PBE", "program": "our DFT code", "values": {"formation energy": -0.868}, "volume_above_measured_percent": 5.7, "vCPU_hours": 1.2, "longest_run": "Our DFT code, PBE single point with band energies (64 atoms, 2×2×2 k-mesh, bands at 14 k-points): 47 s on 16 vCPUs (AMD EPYC)"}, {"method": "PBEsol", "program": "our DFT code", "values": {"formation energy": -0.822}, "volume_above_measured_percent": -7.4, "vCPU_hours": 0.97, "longest_run": "Our DFT code, PBEsol single point with band energies (64 atoms, 2×2×2 k-mesh, bands at 28 k-points): 60 s on 16 vCPUs (AMD EPYC)"}, {"method": "PBEsol", "program": "VASP 6.6.1", "values": {"formation energy": -0.815}, "volume_above_measured_percent": -7.4}, {"method": "revPBE", "program": "our DFT code", "caution": "Some of these results are doubtful; see the notes after them.", "values": {"formation energy": -0.838}, "volume_above_measured_percent": 34.8, "vCPU_hours": 0.86, "longest_run": "Our DFT code, revPBE single point with band energies (64 atoms, 4 k-points, bands at 24 k-points): 63 s on 16 vCPUs (AMD EPYC)"}, {"method": "RPBE", "program": "our DFT code", "caution": "Some of these results are doubtful; see the notes after them.", "values": {"formation energy": -0.875}, "volume_above_measured_percent": 55.7, "vCPU_hours": 1.5, "longest_run": "Our DFT code, RPBE relaxation (64 atoms, 2×2×2 k-mesh, 11 steps): 1.8 min on 16 vCPUs (Intel Xeon)"}], "GGAs with dispersion forces": [{"method": "BEEF-vdW", "program": "VASP 6.6.1", "values": {"formation energy": -1.02}, "volume_above_measured_percent": 14.4}, {"method": "optB86b-vdW", "program": "VASP 6.6.1", "values": {"formation energy": -0.983}, "volume_above_measured_percent": -3.0}, {"method": "optB88-vdW", "program": "VASP 6.6.1", "values": {"formation energy": -1.053}, "volume_above_measured_percent": 0.3}, {"method": "PBE+D3", "program": "our DFT code", "values": {"formation energy": -0.918}, "volume_above_measured_percent": -3.1, "vCPU_hours": 0.92, "longest_run": "Our DFT code, PBE+D3 single point with band energies (64 atoms, 2×2×2 k-mesh, bands at 14 k-points): 39 s on 16 vCPUs (AMD EPYC)"}, {"method": "rev-vdW-DF2", "program": "VASP 6.6.1", "values": {"formation energy": -0.972}, "volume_above_measured_percent": -1.6}, {"method": "revPBE+D3", "program": "our DFT code", "values": {"formation energy": -0.922}, "volume_above_measured_percent": -2.5, "vCPU_hours": 0.91, "longest_run": "Our DFT code, revPBE+D3 single point with band energies (64 atoms, 2×2×2 k-mesh, bands at 16 k-points): 42 s on 16 vCPUs (AMD EPYC)"}, {"method": "rVV10", "program": "VASP 6.6.1", "values": {"formation energy": -1.041}, "volume_above_measured_percent": 0.2}, {"method": "vdW-DF-cx", "program": "VASP 6.6.1", "values": {"formation energy": -0.915}, "volume_above_measured_percent": -5.8}, {"method": "vdW-DF2", "program": "VASP 6.6.1", "values": {"formation energy": -1.22}, "volume_above_measured_percent": 17.6}, {"method": "vdW-DF3-opt2", "program": "VASP 6.6.1", "values": {"formation energy": -0.985}, "volume_above_measured_percent": -3.0}, {"method": "BEEF-vdW, with its ensemble's spread", "program": "VASP 6.6.1", "relaxed_again_from": "r²SCAN+rVV10", "uncertainty_of_the_calculation": {"formation energy": 0.19}, "values": {"formation energy": -1.02}}], "meta-GGAs": [{"method": "MS2", "program": "VASP 6.6.1", "values": {"formation energy": -0.818}, "volume_above_measured_percent": -4.2}, {"method": "revTPSS", "program": "VASP 6.6.1", "notes": ["In our tests this functional took one or more elements, which it isn't run on, to energies that seem too low by over 0.1 eV per atom. A compound could do the same."], "values": {"formation energy": -0.765}, "volume_above_measured_percent": -5.1}, {"method": "r²SCAN", "program": "our DFT code", "values": {"formation energy": -0.98, "cohesive energy": 2.83}, "volume_above_measured_percent": -0.2, "vCPU_hours": 1.8, "longest_run": "Our DFT code, r²SCAN relaxation (64 atoms, 2×2×2 k-mesh, 9 steps): 1.7 min on 16 vCPUs (AMD EPYC)"}, {"method": "r²SCAN", "program": "ABINIT 10.8.3", "values": {"formation energy": -0.979}, "volume_above_measured_percent": -0.2}, {"method": "r²SCAN+D3", "program": "our DFT code", "values": {"formation energy": -1.005}, "volume_above_measured_percent": -4.1, "vCPU_hours": 1.6, "longest_run": "Our DFT code, r²SCAN+D3 single point with band energies (64 atoms, 2×2×2 k-mesh, bands at 25 k-points): 1.8 min on 16 vCPUs (Intel Xeon)"}, {"method": "r²SCAN+D4", "program": "our DFT code", "values": {"formation energy": -1.014}, "volume_above_measured_percent": 2.2, "vCPU_hours": 1.2, "longest_run": "Our DFT code, r²SCAN+D4 relaxation (64 atoms, 2×2×2 k-mesh, 18 steps): 2.4 min on 16 vCPUs (Intel Xeon)"}, {"method": "r²SCAN+rVV10", "program": "our DFT code", "values": {"formation energy": -1.007, "cohesive energy": 2.99}, "volume_above_measured_percent": -5.2, "vCPU_hours": 1.7, "longest_run": "Our DFT code, r²SCAN+rVV10 single point (64 atoms, 2×2×2 k-mesh, spin-polarised): 75 s on 16 vCPUs (Intel Xeon)"}, {"method": "SCAN", "program": "VASP 6.6.1", "values": {"formation energy": -0.996}, "volume_above_measured_percent": -0.3}], "hybrid functionals": [{"method": "B3LYP", "program": "our DFT code", "caution": "Some of these results are doubtful; see the notes after them.", "values": {"formation energy": -1.061}, "volume_above_measured_percent": 24.2, "vCPU_hours": 3.1, "longest_run": "Our DFT code, B3LYP relaxation (64 atoms, 4 k-points, 7 steps): 1.9 min on 32 vCPUs (AMD EPYC)"}, {"method": "HSE06", "program": "our DFT code", "values": {"formation energy": -0.87}, "volume_above_measured_percent": 5.0, "vCPU_hours": 3.3, "longest_run": "Our DFT code, HSE06 relaxation (64 atoms, 4 k-points, 6 steps): 3.0 min on 32 vCPUs (Intel Xeon)"}, {"method": "HSE06+D3", "program": "our DFT code", "values": {"formation energy": -0.899}, "volume_above_measured_percent": -5.7, "vCPU_hours": 3.8, "longest_run": "Our DFT code, HSE06 single point with band energies (64 atoms, 4 k-points, bands at 3 k-points): 2.3 min on 32 vCPUs (AMD EPYC)"}, {"method": "HSEsol", "program": "our DFT code", "values": {"formation energy": -0.845}, "volume_above_measured_percent": -5.1, "vCPU_hours": 100, "longest_run": "Our DFT code, HSEsol relaxation (64 atoms, 4 k-points, 8 steps): 2.7 h on 32 vCPUs (Intel Xeon)"}, {"method": "PBE0", "program": "our DFT code", "values": {"formation energy": -0.889}, "volume_above_measured_percent": 4.3, "vCPU_hours": 5.8, "longest_run": "Our DFT code, PBE0 relaxation (64 atoms, 4 k-points, 5 steps): 4.5 min on 32 vCPUs (AMD EPYC)"}, {"method": "r²SCAN0", "program": "our DFT code", "values": {"formation energy": -0.988}, "volume_above_measured_percent": 1.7, "vCPU_hours": 6.2, "longest_run": "Our DFT code, r²SCAN0 relaxation (64 atoms, 4 k-points, 5 steps): 5.2 min on 32 vCPUs (Intel Xeon)"}, {"method": "r²SCANh", "program": "our DFT code", "values": {"formation energy": -0.983}, "volume_above_measured_percent": 0.5, "vCPU_hours": 4.8, "longest_run": "Our DFT code, r²SCANh single point with band energies (64 atoms, 4 k-points, bands at 3 k-points): 4.8 min on 32 vCPUs (AMD EPYC)"}], "quantum Monte Carlo and coupled clusters": [{"method": "diffusion Monte Carlo", "program": "QMCPACK 4.4.0; Quantum ESPRESSO 7.5", "structure_from": "r²SCAN+rVV10", "uncertainty_of_the_calculation": {"cohesive energy": 0.07}, "notes": ["In our tests, compounds of Ga, Ge, In, Sn, Pb and Bi, whose pseudopotentials have the outer d shell in the core, were bound from 0.5 eV too strongly to 1.2 too weakly for each such atom, so the cohesive energy of InCl may be off by up to 0.60 eV per atom, beyond its error.", "Spin–orbit coupling, which is left out, lowers the free atoms by about 0.12 eV per atom, by measured or calculated levels, so the cohesive energy of InCl is too high by up to about that much, here and in a functional alike."], "values": {"cohesive energy": 2.85}}]}, "without_a_value": [{"methods": ["HSE06 in VASP", "LAK in VASP", "r²SCAN in VASP"], "why": "It gave no result. It was stopped before it finished."}, {"methods": ["AM05 in VASP"], "why": "It ran, and gave no value of this that we count. Its report says: Elemental Cl couldn't be calculated in AM05, so there is no formation energy."}, {"methods": ["r²SCAN-L in VASP"], "why": "Our set-up doesn't run it."}, {"methods": ["OFR2 in VASP"], "why": "Our set-up doesn't run it."}, {"methods": ["AFQMC on cohesion"], "why": "Our set-up doesn't run it: Its cell has over 96 electrons to be walked, which is too many for the memory that a run is given here, in the larger basis that a cohesive energy needs."}, {"methods": ["the RPA on formation and cohesion"], "why": "Our set-up doesn't run it: For the cell of this crystal, with 64 atoms in 1887 Å³, one of the RPA's runs could outlast the 20 hours on 32 vCPUs that a run is given here. The time also goes by a cell's electrons and its symmetry."}], "notes_on_the_results": {"notes_on_several_methods": [{"methods": ["BLYP", "revPBE", "RPBE", "B3LYP"], "note": "Its relaxation moved far from the starting structure, so its bonding may differ from the real crystal's."}]}}